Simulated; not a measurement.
{"formula": "Ba2AmZrO6", "space_group": "P4/mmm", "property": "magnetic ground state among collinear orders", "method": {"name": "r²SCAN", "program": "dft", "known_error": "On compounds of Ce, Yb and the actinides in our tests, it told rightly whether a magnet has a net moment or is an antiferromagnet in 29 of 41, and gave moments to 30 of 43 that have no magnetic order."}, "notes": ["The moments are spins alone, and a site's is that within a sphere whose radius is about 0.4 of its atom's shortest bond.", "A label such as O3 counts that element's sites, in the structure's order.", "The values with spin–orbit coupling rest on a further run, with no atom moved and the spins started along c. All the others leave it out.", "Nearly all the compounds of Am from which the hull is built are copies of like elements' compounds, so a missing competing phase is likelier than usual.", "A partly filled 5f shell has several states in r²SCAN, and a calculation can end in one that is up to 0.1 eV per atom above the lowest, with another gap and another ranking of the magnetic orders. In our tests against measurement, r²SCAN bound trivalent americium too weakly, by about 0.8 eV for each Am atom, and tetravalent by 0.4. So it can make americium divalent where it really isn't.", "The moments on americium are the spins alone, without the orbital moment, which opposes the spin and is usually as large or larger. The real moments on americium, and their order, may be quite different, or they may vanish.", "r²SCAN puts the filled 5f levels of americium too high and the empty ones too low, so the real gap may be much wider than r²SCAN's, as it was by 1.5 to 2 eV in our tests of three dioxides."], "caution": "Some of these results are doubtful; see the notes after them.", "values": {"magnetic_order": "antiferromagnetic", "kind_of_order_is_decided_in_this_method": true, "net_moment_μB_per_formula_unit": 0.0, "site_moments_μB": {"Am": [4.48, -4.48], "O3": [0.04, -0.04, 0.0]}, "with_spin_orbit": {"sizes_of_spin_moments_μB": {"Am": 4.29}}, "without_it_on_the_same_k_points": {"sizes_of_spin_moments_μB": {"Am": 4.48}}, "list_of_orders": [{"order": "the ground state's order (spins opposed in all of the Am–Am pairs at 4.29 Å and none at 6.08 Å)", "energy_meV_per_magnetic_atom": -42}, {"order": "spins opposed in all of the Am–Am pairs at 4.29 Å and all at 6.08 Å", "energy_meV_per_magnetic_atom": -41}, {"order": "parallel spins", "energy_meV_per_magnetic_atom": 0}, {"order": "spins opposed in none of the Am–Am pairs at 4.29 Å and all at 6.08 Å", "energy_meV_per_magnetic_atom": 0.5}]}, "structure": {"cell": {"a": 6.107, "c": 4.27}, "sites": [["Ba", "2e", 0, 0.5, 0.5], ["Am", "1a", 0, 0, 0], ["Zr", "1c", 0.5, 0.5, 0], ["O", "1b", 0, 0, 0.5], ["O", "1d", 0.5, 0.5, 0.5], ["O", "4j", 0.2575, 0.2575, 0]], "relaxed_in": "r²SCAN", "starting_structure": "a calculated one, made by putting other elements into a structure from the Materials Project or the Crystallography Open Database, with its cell estimated from like compounds, by learned potentials and a fit to DFT's volumes"}, "ground_state": {"method": "r²SCAN", "program": "dft", "energy_above_hull_meV_per_atom": 37}, "notes_on_the_results": {"notes": ["By their coarse meshes of k-points, the list's energies can be several meV off.", "Another structure of this formula, one built by analogy with a form of Ba₂CeZrO₆, in space group Pn-3, lies 7 meV per atom below the crystal.", "Spins are opposed in all of the Am–Am pairs at 4.27 Å and in none at 6.11 Å. The spins form alternating (001) layers, 4.3 Å apart. The pairs that O bridges at over 140° are Am–O–Am at 4.27 Å (180°), all opposed.", "This is the lowest state found from 20 collinear starts. The list's distances and energies, per Am, are from rougher runs with fewer k-points, on one structure close to the final one. With the two compared states relaxed and with the full k-points, this state lies 59 meV per Am below parallel spins. The list leaves out further states, from +10.4 up. In the list, the states at 0 and +0.5 are metals.", "Parallel spins weren't found with it split alike, so the difference between the two isn't a coupling of spins alone.", "A distortion to a lower symmetry strains the crystal by up to 1.2% and shifts atoms by up to 0.03 Å, which is averaged out in the structure that is given. Before that averaging, Am has 6 O (2 at 2.13, 2 at 2.17 and 2 at 2.28 Å)."]}}